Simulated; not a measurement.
{"formula": "Yb2FeAl3", "space_group": "R-3m", "property": "optical response and colour of a metal", "method": {"name": "r²SCAN", "program": "dft", "known_error": "In our tests on 21 metals, its reflectance near 633 nm missed the measured one by 4 percentage points in the median, but by 19 to 28 in copper, TiN and AuAl₂, and in an earlier test by 38 in VN."}, "notes": ["The spectrum is that of independent particles, without local fields or spin–orbit coupling. The free electrons' damping isn't calculated, but taken as 0.1 eV. The transitions between bands are smeared by 0.1 eV, and their lifetimes, which would smooth peaks and dips, are left out.", "A reflectance is a flat surface's at normal incidence, and the colour is that of its mirror reflection in daylight. They and ε are means over polarisations. The film is free-standing and has that mean ε, and the sunlight is AM1.5G. The sphere is far smaller than the wavelength, and a value for a range is a mean over photon energy.", "These are the figures of the magnetic order that is given, and can change much with that order. The plasma energy and colour can be far off if the moments are false. Correlation, which makes the electrons of a narrow f band heavier, is left out, so the real plasma energies are probably lower. r²SCAN misplaces the f levels of Yb, so the transitions from or to them are unreliable.", "The lowest plasmon is taken as the first energy at which ε₁ rises through zero with an ε₂ under 2, or under 5 if that zero is sharp. The strongest peak of energy loss can lie far higher. Over 8 eV ε₁ often grazes zero, so the plasmon can be many eV wide, and another zero could have counted. Its energy hasn't been tested against measurement.", "The remaining notes are on the crystal's structure and ground state.", "r²SCAN binds trivalent Yb too weakly, by about 0.6 eV for each Yb atom beyond its usual error, and divalent YbCl₂ by 0.4, in our tests against measurement. It also puts Yb's filled 4f levels too high, which narrows the gap of a compound of divalent Yb or closes it. r²SCAN puts the magnetic metals Cr, Fe and Co too low in energy beside many of their compounds, so one that has been made can seem unstable, most of all where that element is among its competing phases.", "r²SCAN can give a metal moments that are too large, or that the real one lacks, and can choose the wrong order."], "caution": "The crystal's structure or ground state is in some doubt; see the notes after the results.", "structure": {"cell": {"a": 5.526, "c": 12.956}, "sites": [["Yb", "6c", 0, 0, 0.3756], ["Fe", "3a", 0, 0, 0], ["Al", "9d", 0.5, 0, 0.5]], "relaxed_in": "r²SCAN", "starting_structure": "a guess, made by putting other elements into another crystal's structure, and relaxing or resizing it with learned potentials"}, "values": {"unscreened_plasma_energy_of_free_electrons_eV": 3.16, "polarisation_of_plasmon_and_onset": "none, as they are those of the mean ε", "lowest_plasmon_eV": 14.67, "interband_onset_eV": null, "reflectance_percent": {"450 nm": 54, "550 nm": 57, "633 nm": 58, "650 nm": 58}, "permittivity_at_633_nm": {"ε1": -4.5, "ε2": 19}, "interband_ε2": {"0.5 eV": 65, "0.75 eV": 61, "1 eV": 39, "1.25 eV": 34, "1.5 eV": 28, "2 eV": 19, "3 eV": 11, "5 eV": 8.0}, "plasmonic_quality_−ε1/ε2_at_633_nm": 0.24, "colour_CIELAB": {"L*": 80, "a*": -1, "b*": 2, "C*": 3}, "sunlight_absorbed_by_an_opaque_piece_percent": 39, "daylight_through_a_10_nm_film_percent": 25, "width_of_hyperbolic_range_eV": 0.0, "absorption_of_a_small_sphere_in_water_um2_per_um3": {"400 to 700 nm": 18, "700 to 1350 nm": 4.8}, "mean_interband_ε2_from_800_to_2500_nm": 45}, "ground_state": {"method": "r²SCAN", "program": "dft", "energy_above_hull_meV_per_atom": 9, "magnetic_order": "ferromagnetic"}, "notes_on_the_results": {"notes": ["The free electrons' plasma energy is 3.16 eV (3.1 across c and 3.2 along c). The mean ε₁ first rises through zero at 0.55 eV, but with an ε₂ of 72 that is too damped to count as a plasmon. The lowest zero that is sharp, or has little loss, is the plasmon at 14.67 eV.", "The mean ε₂ of the transitions between bands is already over 1 at 0.3 eV, the lowest energy that is looked at, so no onset is given. A clear window, in which it stays under 1 just above the plasmon, is looked for only where the plasmon lies under 5 eV.", "The absorption of a small sphere of it in water has no strong, clear peak between 0.5 and 5 eV, but rises to 62 μm² per μm³ by 5 eV. The sphere's plasmon needs ε₁ near −3.5 and a small ε₂.", "From 0.51 eV to 0.68 eV, ε₁ is negative for one polarisation and positive for another. But to count as hyperbolic it has to be larger in size than ε₂ in both, and no such range is 0.05 eV wide. Within that stretch it comes nearest at 0.60 eV, where ε is 5.7 + 72i across c and −9.2 + 73i along c.", "The remaining notes are on the crystal's structure and ground state.", "Another structure of this formula, one built by analogy with a form of Tm₂FeAl₃, in space group P6_3/mmc, lies 8 meV per atom below the crystal.", "Spin–orbit coupling takes the ground state's density of states at the Fermi level from 0.77 to 1.52 per eV per atom. So large a change may come from a sharp peak, and is then unreliable."]}, "run_times": {"this_property": ["r²SCAN single point with independent-particle optics (6 atoms, 1,024 k-points, 49 empty bands, k·p interpolation between the k-points, spin-polarised): 29 min on 4 vCPUs (AMD EPYC)."]}}